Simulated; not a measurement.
{"step": "SiClI2* → SiI2* + Cl*", "face": "tetragonal MoSi₂(110)", "about": "Part of a network of reactions for the thermal atomic layer deposition of MoSi2 on itself. The slab was cut from the crystal at rev-vdW-DF2's lattice (a = 3.215, c = 7.867 Å), and is 6.8 Å thick, with its lowest 50% of atoms held and Mo and Si outermost. In rev-vdW-DF2 its surface energy is 8% above that of the lowest face that was tried, (112), at chemical potentials midway between those of the film's equilibria with its two neighbouring solids. In rev-vdW-DF2's tests of this slab with Cl, CO and an adatom, a finer k-mesh than the energies' moved an energy of adsorption by up to 0.005 eV (0.2%), a wider cell (where the site was the same) by 0.007 eV (0.3%), and more held layers by 0.04 eV (2.1%), where the percentages are of those energies' mean size. The film is taken to be this form of the crystal, though it may grow in another, or be amorphous.", "method": "Plane-wave PAW DFT in our DFT code. rev-vdW-DF2 made the structures and vibrations, from starts that learned potentials proposed, and r²SCAN+rVV10, optB88-vdW and RPBE are single points on those structures. optB88-vdW is close kin to rev-vdW-DF2, so their agreement shows little, and RPBE has no dispersion, so it binds large fragments too weakly. A star marks what is adsorbed. Each fragment is alone in its cell on a clean face, where a film that grows is crowded and rough. Energies are electronic, with no zero-point energy unless they say so. The slab is Mo28Si56, with its lowest 42 atoms held, in a cell of 1.25 nm² by 25 Å, with a dipole correction. Its k-mesh is 2×2 shifted for structures and 3×3 for energies, which are extrapolated from a Gaussian smearing of 0.2 eV. Each energy had a search for lower electronic states. rev-vdW-DF2's also tested for a magnet, and the other methods have spin only where it found one. Wavenumbers are with the slab held still, so by the reduced mass the stretch of a bond to one of its atoms is too low, by up to about half where that atom is much the lighter. Reactants and products are each at their lowest found, and apart, from runs that aren't among those timed here. Atoms count as bonded within 1.22 times the sum of their covalent radii plus 0.1 Å, and hollows of different stacking aren't told apart.", "search": "The learned potential PET-MAD began 18 scans and 40 guesses with the bonds half made, and refined the lowest, which it also tried at 24 other places. Another learned potential climbed from 32 copies of the lowest tops. DFT tried 2 of the lowest paths, and a lower one may exist. Moves between sites and conformers are taken to be faster than the step. One calculator jumped between all these structures, which is the likely cause of any warning on its trajectory's energy.", "known_errors": ["Against 15 barriers of small molecules on Ru, Rh, Ir and NiAl, derived from measurements (three are those of functionals that match molecular beams, one of them RPBE), the mean absolute error was 0.41 eV (46% of the mean size) in rev-vdW-DF2, 0.50 (55%) in r²SCAN+rVV10, 0.35 (39%) in optB88-vdW and 0.16 (18%) in RPBE. On average rev-vdW-DF2 put the 7 from the gas 0.56 eV (77%) too low, the 5 splittings on the surface 0.29 eV (31%) too low and the 3 recombinations 0.28 eV (22%) too high. In rev-vdW-DF2, 29 differences between them of over 0.2 eV (0.87 on average) were 58% off, and 86% had the right sign. So rev-vdW-DF2 missed our pass mark (0.2 eV and 25%, with differences under 50% off and 85% right in sign). RPBE met it. Trends between faces are barely tested. No measured case had a halogen, a precursor or a large ligand, or was on Mo or a silicide.", "A random 162 steps were searched again on PET-MAD alone, about three times as hard and from another seed. In rev-vdW-DF2 its top was over 0.1 eV lower (about 14% of a typical barrier) in 24, and that much higher in 11. Only 10 of the lower ones were converged saddles that lead to the products, and those were at most 0.5 eV lower.", "As a test of the program alone, VASP made r²SCAN+rVV10 single points on the same structures for 1099 steps of smaller fragments without spin. Its barriers differed from our DFT code's by a mean 0.004 eV (0.6% of their mean size), and by at most 0.03."], "outcome": "The top is a saddle that was converged on DFT's forces, with a negative curvature along its mode. DFT relaxations from its two sides gave the structures before and after it. Those could stop at 0.05 eV/Å, so either may be a shelf and no true minimum.", "top_above_the_reactants_eV": {"rev-vdW-DF2": 0.52, "r²SCAN+rVV10": 0.57, "optB88-vdW": 0.49, "RPBE": 0.49, "range": "0.08 eV, 15% of their mean size (0.08 eV without RPBE)"}, "reaction_energy_eV": {"rev-vdW-DF2": 0.01, "r²SCAN+rVV10": 0.12, "optB88-vdW": 0.0, "RPBE": 0.18, "range": "0.18 eV, of values near zero (0.12 eV without RPBE)", "signs": "too near zero to tell"}, "rates": {"about": "By transition-state theory, at kT/h over the highest in free energy of the top and the two sides, with no tunnelling, diffusion or count of equivalent paths. Where two fragments meet, a constant is per site, and is to be multiplied by both coverages. The adsorbate's atoms vibrate harmonically on a rigid slab, with imaginary modes and those under 50 cm⁻¹ raised to that, which understates the entropy of what is loosely bound.", "°C": [200, 300, 400], "forward": {"rev-vdW-DF2_zero_point_change_to_the_top_eV": -0.01, "rev-vdW-DF2_prefactor_over_the_top_at_300_°C_per_s": "2.2e+12", "log10_rate_constant_per_s": {"rev-vdW-DF2": [6.8, 7.8, 8.5], "r²SCAN+rVV10": [6.4, 7.4, 8.2], "optB88-vdW": [7.2, 8.1, 8.7], "RPBE": [7.2, 8.1, 8.8], "range": [0.8, 0.7, 0.6], "range_without_RPBE": [0.8, 0.7, 0.5]}}, "backward": {"rev-vdW-DF2_zero_point_change_to_the_top_eV": 0.0, "rev-vdW-DF2_prefactor_over_the_top_at_300_°C_per_s": "1.1e+12", "log10_rate_constant_per_s": {"rev-vdW-DF2": [6.6, 7.5, 8.2], "r²SCAN+rVV10": [7.2, 8.0, 8.6], "optB88-vdW": [6.7, 7.7, 8.3], "RPBE": [8.7, 9.3, 9.7], "range": [2.1, 1.8, 1.5], "range_without_RPBE": [0.6, 0.5, 0.4]}}}, "in_rev-vdW-DF2": {"apart": {"SiClI2*": "Si to 1 Mo and 1 Si; I to 1 Mo (×2)", "Cl*": "Cl to 1 Mo", "SiI2*": "I to 1 Mo (×2); Si to 1 Mo and 1 Si"}, "along_the_path": {"before": {"eV_against_the_top_on_the_structures_mesh": -0.04, "parting_Cl1–Si2_Å": 2.4, "bonded": "Cl to 1 Mo; Si to 1 Mo and 1 Si; I to 1 Mo"}, "top": {"eV_against_the_top_on_the_structures_mesh": 0.0, "parting_Cl1–Si2_Å": 3.02, "bonded": "Cl to 1 Mo; Si to 1 Mo and 1 Si; I to 1 Mo"}, "after": {"eV_against_the_top_on_the_structures_mesh": -0.03, "parting_Cl1–Si2_Å": 3.83, "bonded": "Cl to 1 Mo; Si to 1 Mo and 1 Si; I to 1 Mo"}}, "at_the_top": {"bonds_to_the_slab_Å": {"Cl1–Mo(s)": [2.49], "Si2–Mo(s)": [2.43], "Si2–Si(s)": [2.83], "I3–Mo(s)": [2.87]}, "own_bonds_Å": {"Si2–I3": 2.72, "Si2–I4": 2.48}, "bader_charge_e": -0.68, "bader_charges_e": {"Cl1": -0.58, "Si2": 0.63, "I3": -0.31, "I4": -0.42}, "work_function_eV": {"clean": 4.45, "with_it": 4.87}, "d_band_centre_of_the_bonded_atoms_when_clean_eV": -0.11, "largest_move_of_a_slab_atom_Å": 0.17, "wavenumbers_cm-1": "46i 22 33 43 68 96 102 105 141 222 234 398", "structure_Å": "Cl1 0.00 0.00 2.35; Si2 -2.62 1.48 2.18; I3 -3.54 -1.03 2.69; I4 -2.40 2.35 4.50; Mo(s) 0.60 -0.38 -0.03; Si(s) -1.93 0.05 -0.15; Mo(s) -2.78 2.46 -0.04; Mo(s) -3.65 -1.85 -0.05"}}, "run_times": ["a search for a fragment's poses with the learned potential PET-MAD (88 atoms): 398 s on 16 vCPUs (AMD EPYC).", "a search for a step's saddles with the learned potential PET-MAD (88 atoms): 751 s on 16 vCPUs (AMD EPYC).", "rev-vdW-DF2 search for a saddle and its ends in our DFT code, with the learned potential PET-MAD choosing the steps (88 atoms): 659 s on 16 vCPUs (AMD EPYC).", "rev-vdW-DF2 relaxation of a slab in our DFT code (84 atoms): 23 s on 16 vCPUs (AMD EPYC).", "rev-vdW-DF2 single point on a slab in our DFT code, with a search for lower electronic states, 3 runs (84 to 88 atoms): 23 to 313 s each on 16 vCPUs (AMD EPYC).", "r²SCAN+rVV10 single point on a slab in our DFT code, with a search for lower electronic states, 2 runs (84 to 88 atoms): 89 to 253 s each on 16 vCPUs (AMD EPYC, Intel Xeon).", "optB88-vdW single point on a slab in our DFT code, with a search for lower electronic states, 2 runs (84 to 88 atoms): 30 to 34 s each on 16 vCPUs (AMD EPYC).", "RPBE single point on a slab in our DFT code, with a search for lower electronic states, 2 runs (84 to 88 atoms): 31 to 37 s each on 16 vCPUs (AMD EPYC).", "searches for saddles and their ends with a learned potential, and not DFT (88 atoms): 6 s on one shared H100.", "rev-vdW-DF2 force constants of an adsorbate by finite differences in our DFT code (88 atoms): 326 s on 16 vCPUs (AMD EPYC)."]}